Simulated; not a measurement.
{"formula": "KLuS2", "space_group": "R-3m", "property": "refractive index and optical absorption", "method": {"name": "r²SCAN by independent particles, moved to HSE06's gap, without excitons, local fields, phonons or spin–orbit coupling", "program": "dft", "known_error": "In our tests on 54 crystals with direct gaps over 1.2 eV, it missed the refractive index measured below the gap by 3% on average, while Abbe numbers were about a quarter too high, and absorption near the edge was often only half the measured."}, "notes": ["The onsets share the error of HSE06's gap. In our tests on 150 semiconductors to which it gave 1 to 4 eV, HSE06 missed the measured gap by 0.3 eV on average, and was up to about 1 eV too narrow in ionic ones.", "Coordinates of k are in the reciprocal axes of the conventional cell.", "The remaining notes are on the crystal's structure and ground state.", "The gap in r²SCAN is typically 20 to 30% too narrow, by our tests."], "values": {"refractive_index_at_long_wavelengths": 2.15, "electronic_permittivity": 4.64, "refractive_index_at_589_nm": 2.24, "refractive_index_at_589_nm_by_polarisation": {"across c": 2.28, "along c": 2.16}, "birefringence_at_long_wavelengths": 0.095, "birefringence_at_589_nm": 0.118, "abbe_number": 18, "onset_of_direct_absorption_at_1_per_μm_eV": 4.26, "onset_above_band_gap_eV": 0.94, "onset_of_direct_absorption_at_10_per_μm_eV": 4.29, "direct_absorption_at_589_nm_per_μm": 0, "efficiency_of_an_ideal_solar_cell_0.5_μm_thick_by_direct_absorption_percent": 0.0}, "structure": {"cell": {"a": 3.952, "c": 21.904}, "sites": [["K", "3a", 0, 0, 0], ["Lu", "3b", 0, 0, 0.5], ["S", "6c", 0, 0, 0.2331]], "relaxed_in": "r²SCAN", "starting_structure": "a measured one from the Crystallography Open Database"}, "measured": ["The measured optical gap is 4.03 eV, at room temperature, by photoluminescence excitation, on Eu-doped single-crystalline platelets, taken here to be of the form with space group R-3m (quoted by Jarý et al., Materials, 2015).", "A measured optical gap includes the effect of vibrations, which usually narrow it, by as much as 1 eV in the widest gaps. The exciton's binding lowers it too, and only some calculations include that. It can lie above a calculated one where the gap is indirect or forbidden, or where it is read from a Tauc plot, which depends on the kind of transition that is assumed."], "ground_state": {"method": "r²SCAN", "program": "dft", "energy_above_hull_meV_per_atom": 0, "magnetic_order": "none"}, "notes_on_the_results": {"notes": ["Every transition is moved up by 0.68 eV, which makes the least direct gap 4.26 eV, as in HSE06. The band gap in HSE06 is 3.32 eV, and without phonons nothing is absorbed between the two.", "The transition across r²SCAN's least direct gap, at the zone-boundary point k = (0, 0.5, 1), is allowed: its Kane energy 2|p|²/m is 2.73 eV, as a mean over polarisations (4.1 across c and 0.00 along c). Another strong transition lies only 0.04 eV higher, and isn't counted.", "Up to 11 eV, the mean ε₂, smoothed, has peaks of 8.0 at 4.9 eV, 7.7 at 7.5 eV and 7.5 at 8.4 eV."]}, "run_times": {"this_property": ["HSE06 single point with band energies (4 atoms, 108 k-points, bands at 3 k-points): 10 s on 16 vCPUs (AMD EPYC).", "r²SCAN single point with independent-particle optics, 2 runs (4 atoms, 196 k-points): 6 s (1 k-point for the optics, 15 empty bands) and 55 s (24 empty bands) on 4 vCPUs (AMD EPYC).", "Together these used 6.7 vCPU-minutes."]}}